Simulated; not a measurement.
{"formula": "C14H16NiO2P2Se4", "space_group": "P-1", "property": "effective masses", "method": {"name": "r²SCAN+rVV10 without spin–orbit coupling or phonons, as the bare bands' conductivity masses, averaged over each edge's carriers at 300 K", "program": "The DFT code and BoltzTraP2 26.3.1"}, "notes": ["A carrier's mass is the harmonic mean over directions.", "The distance to the next band is the least at one k-point, among the states within 0.1 eV of the edge.", "A density-of-states mass gives the effective density of states at 300 K, and can lie under the conductivity mass where a band isn't parabolic.", "Values are capped at 50 mₑ. A heavier mass is only rough, and the interpolation's noise can make it far too light.", "Coordinates of k are in the reciprocal axes of the conventional cell."], "caution": "Some of these results are doubtful; see the notes after them.", "structure": {"cell": {"a": 7.114, "b": 8.032, "c": 8.937, "alpha": 70.41, "beta": 72.2, "gamma": 86.44}, "sites": [["Ni", "1a", 0, 0, 0], ["H", "2i", 0.0166, 0.2507, 0.3249], ["H", "2i", 0.072, 0.4431, 0.1446], ["H", "2i", 0.1591, 0.6766, 0.7885], ["H", "2i", 0.128, -0.0048, 0.6635], ["H", "2i", 0.2969, 0.8944, 0.423], ["H", "2i", 0.3798, 0.5204, 0.3778], ["H", "2i", 0.4561, 0.5795, 0.8623], ["H", "2i", 0.4944, 0.8931, 0.8381], ["C", "2i", 0.0455, 0.6354, 0.7479], ["C", "2i", 0.2199, 0.087, 0.5477], ["C", "2i", 0.2433, 0.263, 0.5354], ["C", "2i", 0.3139, 0.0311, 0.4136], ["C", "2i", 0.3617, 0.3837, 0.388], ["C", "2i", 0.4308, 0.1514, 0.2661], ["C", "2i", 0.4539, 0.3268, 0.2533], ["P", "2i", 0.1222, 0.3244, 0.7158], ["O", "2i", 0.1346, 0.5345, 0.6385], ["Se", "2i", 0.1734, 0.7935, 0.156], ["Se", "2i", 0.2563, 0.2131, 0.9139]], "relaxed_in": "r²SCAN+rVV10", "starting_structure": "a measured one from the Crystallography Open Database"}, "values": {"electron_mass_mₑ": 3.3, "electron_masses_by_direction_mₑ": {"along a": 1.2, "at 15° from [01−1]": 25, "at 14° from [011]": "over 50"}, "electron_density_of_states_mass_mₑ": 7.1, "effective_density_of_conduction_states_at_300_K_per_cm3": 4.8e+20, "conduction_bottom_at": "zone-boundary point k = (0.5, 0, 0.5)", "distance_to_the_next_conduction_band_eV": 0.69, "hole_mass_mₑ": 26, "hole_masses_by_direction_mₑ": {"at 6° from [101]": 14, "at 8° from [10−1]": 25, "at 2° from the normal to the ac plane": "over 50"}, "hole_density_of_states_mass_mₑ": 12, "effective_density_of_valence_states_at_300_K_per_cm3": 1.1e+21, "valence_top_at": "zone-boundary point k = (0, 0, 0.5)", "distance_to_the_next_valence_band_eV": 0.02}, "ground_state": {"method": "r²SCAN+rVV10", "program": "dft", "energy_above_hull_meV_per_atom": 158, "magnetic_order": "none"}, "notes_on_the_results": {"notes": ["Electrons, whose edge lies at the zone-boundary point k = (0.5, 0, 0.5): 1.16 mₑ along a, 24.7 at 15° from [01−1] and 500 at 14° from [011], with a harmonic mean of 3.33. Their density-of-states mass, with all bands and valleys, is 7.11 mₑ. At the edge's own wavevector, the next band lies 0.88 eV higher. Among the states within 0.1 eV of the edge, that vertical distance falls to about 0.69 eV.", "Holes, whose edge lies at the zone-boundary point k = (0, 0, 0.5): 14.4 mₑ at 6° from [101], 24.6 at 8° from [10−1] and 190 at 2° from the normal to the ac plane, with a harmonic mean of 26.0. Their density-of-states mass, with all bands and valleys, is 12.4 mₑ. At the edge's own wavevector, the next band lies 0.13 eV lower. Among the states within 0.1 eV of the edge, that vertical distance falls to about 0.02 eV.", "The gap of these bands, 1.41 eV, is well under HSE06's with spin–orbit coupling, 2.89, so their edges may be other states than the real ones, or have other shapes.", "The remaining notes are on the crystal's structure and ground state.", "In our tests on crystals of molecules, so narrow a gap in r²SCAN+rVV10 was typically 40 to 50% narrower than HSE06's."], "on_the_method": {"known_error": "We have no test on crystals of molecules or on bands as narrow as its electrons' and holes', whose masses depend strongly on the functional, and whose real carriers often hop as small polarons."}}, "run_times": {"this_property": ["r²SCAN+rVV10 single point with band energies, 5 runs (39 atoms, 24 k-points): from 21 s (bands at 62 k-points) to 41 s (bands at 320 k-points) on 16 vCPUs (AMD EPYC), summing to 2.5 min.", "BoltzTraP2, band interpolation and Boltzmann transport (39 atoms, 4 bands, 598 irreducible k-points): 8 s on 4 vCPUs (AMD EPYC).", "Together these used 40 vCPU-minutes."]}}